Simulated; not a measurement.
{"material": "amorphous SiO₂/largely crystalline HfO₂ with an oxide layer of 75% Lu and 25% Ge", "family": "dipole layers between amorphous silica and largely crystalline hafnia", "design": {"dopant": "Ge", "codopant": "Lu", "share": 75}, "added_cations_1e14_per_cm2": {"Ge": 1.81, "Lu": 5.44}, "method": "Learned potentials made this structure. NEP89 quenched the two films, and PET-MAD relaxed them, and then, with every mass set to 25 u, melted the middle of the stack at 5000 K, held it at 3200 K for 4.5 ps, cooled it to 1400 K in 9 ps and then to 100 K, and relaxed it. r²SCAN at 500 eV (PAW, Γ point, dipole correction) then relaxed it for up to 12 steps, towards 0.12 eV/Å. Atoms tagged 0 stayed where the potentials put them, and those tagged 2 moved as one body. The undoped stacks' and crystalline oxides' values were calculated beforehand in the DFT code, with the same PAW files. A threshold shift is the vacuum step of a blank, which is the same stack with a layer of HfO₂, less this stack's.", "check_against_measurements": "This method missed its check: for six elements, differences between mean shifts were 0.32 V off, where 0.25 was allowed and predicting no change gives 0.44. That supports a large change's direction, and not its size. The other quantities are unchecked. No measured shift was compared for Ge. No measured shift was compared for Lu.", "limits": "There is no silicon channel, gate metal or fixed charge, and the layer was put at the interface by hand. The potentials have no explicit long-range electrostatics. PET-MAD's energies favour large dipoles more than r²SCAN's do, so it probably exaggerates differences between layers. The slab's free faces can set its gap. The melt's height is fixed by an assumed volume for each oxide, which the added thickness mostly repeats.", "note": "This is one small glass. Its step scatters from glass to glass by 0.6 to 1.2 V, depending on the layer, so only the mean of many is a prediction. A state's shares are as the DFT code divides it among the atoms, and another division would give other shares.", "zero_of_the_shifts": "The blank only adds HfO₂ to HfO₂, which should shift nothing, yet its vacuum step lies 0.26 ± 0.05 V from that of the stack with no layer, for an unknown cause. So the zero of these shifts is unsure by about that much, and those from the blank were mostly more negative than the measured ones. This layer's mean shift is negative from the blank and positive from the stack with no layer, so the calculation doesn't show which way it moves a threshold.", "threshold_shift_of_all_cells_V": {"mean": -0.256, "standard_error": 0.082, "cells": 127, "mean_from_the_stack_with_no_layer": 0.015}, "r2SCAN": {"vacuum_step_hafnia_less_silica_eV": -0.869, "slab_gap_eV": 4.05, "highest_filled_state_shares": {"O": 0.89, "Si": 0.03, "Hf": 0.0, "Ge": 0.0, "Lu": 0.07}, "lowest_empty_state_shares": {"O": 0.45, "Si": 0.0, "Hf": 0.51, "Ge": 0.02, "Lu": 0.01}, "threshold_shift_V": -0.75, "largest_force_left_eV_per_angstrom": 0.138, "dopants": {"Ge": {"effective_coordination_number": 3.86, "oxygen_bond_angstrom": 1.75, "share_of_its_oxygens_on_Si": 0.29, "share_of_its_oxygens_on_Hf": 0.57}, "Lu": {"effective_coordination_number": 5.03, "oxygen_bond_angstrom": 2.213, "share_of_its_oxygens_on_Si": 0.35, "share_of_its_oxygens_on_Hf": 0.7}}, "Si_O_Si_bridges": 40, "oxygens_on_one_Si": 16, "O_O_bonds": 0}, "structure_from_the_learned_potentials": {"cell_angstrom": [10.5, 10.5, 29.0], "elements": "O O O O O O Si Si O Si Si O Si Si O O O Si O O O O O Si O Si O O O O O O Si O O Si Si Si O Si O O O O Si O O O Si O O Si Si Si O Si O O O Si O Si O O O Si O O O Si O O O Hf O Hf O O Hf O O O O O Hf Hf O O O O O O Hf O Hf O O O O Hf O O O O O O Hf Hf Hf Hf O O Hf O O O Hf Hf O O O Hf O O O Hf Hf Hf O Hf O O O Hf Hf O O Hf O O O O O Hf O Ge Lu O Lu O Lu O Lu O O O O O Lu O O Ge O Lu O", "tags": "010010110101110000001111100001100101110110010101000011100010001111111111211221122212122212112112111122211112121122222122212122222121121112112111111111111111111111111", "positions_angstrom": [[6.141, 8.973, 7.305], [0.08, 2.459, 11.921], [9.391, 1.949, 9.065], [10.166, 5.298, 6.259], [0.824, 7.641, 9.852], [6.963, 2.756, 8.417], [8.33, 3.188, 9.167], [0.648, 9.527, 14.087], [1.742, 6.793, 5.487], [4.797, 8.929, 10.442], [8.683, 5.002, 6.865], [8.753, 0.566, 11.12], [7.208, 4.316, 11.708], [2.969, 8.104, 12.64], [5.403, 3.307, 6.46], [3.148, 7.397, 7.664], [1.824, 9.548, 7.988], [3.17, 6.574, 6.259], [3.683, 3.306, 8.437], [4.172, 9.455, 9.054], [5.963, 9.861, 11.001], [6.166, 3.546, 12.647], [9.934, 7.045, 12.05], [3.648, 3.262, 10.066], [5.076, 7.339, 10.171], [0.199, 6.823, 6.009], [8.494, 9.266, 6.581], [4.538, 7.1, 5.53], [6.724, 8.22, 5.01], [5.297, 1.731, 16.254], [2.184, 3.832, 12.822], [7.877, 6.436, 6.644], [0.592, 8.653, 8.575], [2.096, 2.944, 10.388], [10.077, 9.801, 9.058], [9.036, 0.42, 9.502], [0.732, 6.662, 11.158], [0.749, 7.239, 15.817], [7.638, 0.006, 8.819], [9.304, 6.048, 13.213], [6.099, 6.736, 15.831], [3.407, 5.007, 6.51], [8.854, 4.558, 8.438], [0.641, 5.029, 10.923], [5.357, 8.448, 5.948], [8.485, 4.912, 12.399], [4.016, 9.436, 6.29], [7.566, 9.536, 17.969], [8.147, 7.855, 5.799], [7.968, 3.675, 6.179], [6.979, 1.038, 6.472], [7.304, 10.127, 7.292], [5.108, 0.44, 15.21], [5.225, 5.772, 9.923], [5.258, 1.066, 13.686], [4.506, 4.257, 7.426], [0.11, 7.644, 7.411], [5.345, 5.358, 8.34], [8.381, 6.708, 14.3], [3.329, 9.028, 7.738], [9.567, 7.525, 5.031], [6.842, 2.643, 6.807], [7.821, 3.124, 10.721], [10.372, 10.436, 12.995], [3.563, 9.011, 11.478], [9.64, 1.22, 12.357], [4.539, 2.266, 11.004], [2.063, 9.142, 13.474], [6.592, 5.385, 10.679], [1.19, 3.619, 11.536], [2.076, 6.897, 12.033], [3.64, 10.294, 15.426], [10.297, 3.809, 23.989], [5.039, 3.674, 19.82], [3.924, 4.555, 14.909], [10.296, 10.5, 22.463], [5.046, 9.381, 22.176], [3.563, 5.1, 20.38], [2.874, 9.56, 17.097], [5.045, 6.659, 21.977], [5.046, 4.13, 22.167], [6.794, 3.81, 23.986], [4.759, 9.952, 18.079], [8.546, 9.385, 22.17], [3.713, 6.476, 18.978], [6.796, 5.248, 22.457], [10.298, 6.616, 23.928], [10.294, 1.366, 23.94], [0.383, 2.726, 19.376], [1.545, 9.38, 22.172], [8.55, 1.142, 18.882], [1.668, 6.624, 18.893], [1.545, 7.907, 23.56], [1.415, 8.319, 16.765], [4.851, 9.343, 19.988], [8.547, 4.135, 22.174], [1.733, 9.789, 18.814], [5.494, 7.587, 19.118], [10.038, 5.224, 20.351], [4.224, 6.51, 15.24], [5.053, 1.409, 21.979], [8.546, 6.662, 21.974], [3.293, 9.056, 23.99], [6.866, 4.92, 20.308], [3.388, 0.181, 20.454], [4.135, 7.471, 13.561], [6.923, 0.946, 17.508], [1.546, 2.661, 23.565], [8.379, 6.177, 19.6], [5.045, 7.909, 23.563], [1.819, 4.076, 16.801], [8.831, 4.594, 18.297], [10.298, 5.246, 22.457], [3.296, 6.613, 23.932], [1.55, 6.657, 21.974], [10.294, 9.057, 23.987], [3.296, 10.494, 22.462], [1.596, 4.423, 14.786], [6.795, 6.616, 23.931], [6.796, 9.058, 23.989], [8.547, 1.414, 21.979], [1.779, 1.29, 19.614], [1.548, 4.128, 22.17], [10.319, 6.156, 16.562], [3.297, 3.807, 23.987], [3.297, 5.246, 22.457], [8.545, 7.912, 23.559], [5.047, 2.662, 23.561], [3.298, 1.365, 23.932], [6.159, 8.206, 17.242], [1.542, 1.408, 21.982], [7.676, 6.956, 17.888], [3.262, 8.057, 20.234], [6.796, 10.5, 22.464], [8.62, 9.815, 19.691], [6.198, 9.891, 15.82], [3.397, 2.566, 19.226], [8.546, 2.662, 23.566], [3.954, 7.653, 16.989], [10.481, 10.371, 20.4], [6.8, 1.367, 23.939], [6.744, 10.046, 20.416], [0.052, 2.694, 15.22], [1.198, 8.279, 20.04], [9.62, 7.962, 19.671], [8.722, 2.473, 15.01], [6.338, 1.229, 11.771], [6.32, 2.453, 18.859], [3.698, 3.049, 17.045], [0.011, 8.159, 14.66], [8.162, 5.756, 16.137], [2.647, 2.393, 14.931], [0.535, 4.784, 18.395], [2.114, 1.275, 17.328], [4.04, 4.813, 10.533], [8.301, 1.292, 16.171], [4.633, 4.751, 18.103], [8.468, 1.746, 13.367], [4.217, 3.04, 13.328], [2.05, 6.407, 15.182], [0.812, 10.482, 15.397], [1.347, 1.573, 15.76], [0.023, 5.174, 13.882], [8.742, 3.005, 19.846], [7.872, 3.894, 15.252]]}, "structure_after_r2SCAN": {"cell_angstrom": [10.5, 10.5, 29.0], "elements": "O O O O O O Si Si O Si Si O Si Si O O O Si O O O O O Si O Si O O O O O O Si O O Si Si Si O Si O O O O Si O O O Si O O Si Si Si O Si O O O Si O Si O O O Si O O O Si O O O Hf O Hf O O Hf O O O O O Hf Hf O O O O O O Hf O Hf O O O O Hf O O O O O O Hf Hf Hf Hf O O Hf O O O Hf Hf O O O Hf O O O Hf Hf Hf O Hf O O O Hf Hf O O Hf O O O O O Hf O Ge Lu O Lu O Lu O Lu O O O O O Lu O O Ge O Lu O", "tags": "010010110101110000001111100001100101110110010101000011100010001111111111211221122212122212112112111122211112121122222122212122222121121112112111111111111111111111111", "positions_angstrom": [[6.141, 8.973, 7.305], [0.032, 2.616, 11.884], [9.391, 1.949, 9.065], [10.166, 5.298, 6.259], [0.881, 7.681, 9.85], [6.963, 2.756, 8.417], [8.332, 3.19, 9.171], [0.652, 9.76, 14.103], [1.742, 6.793, 5.487], [4.78, 8.966, 10.457], [8.683, 5.002, 6.865], [8.749, 0.629, 11.126], [7.219, 4.387, 11.706], [2.936, 8.267, 12.685], [5.403, 3.307, 6.46], [3.148, 7.397, 7.664], [1.824, 9.548, 7.988], [3.17, 6.574, 6.259], [3.683, 3.306, 8.437], [4.172, 9.455, 9.054], [5.932, 9.923, 11.008], [6.168, 3.635, 12.652], [9.89, 7.17, 11.994], [3.625, 3.321, 10.065], [5.065, 7.375, 10.198], [0.199, 6.823, 6.009], [8.494, 9.266, 6.581], [4.538, 7.1, 5.53], [6.724, 8.22, 5.01], [5.177, 2.032, 16.148], [2.161, 3.964, 12.818], [7.877, 6.436, 6.644], [0.592, 8.653, 8.575], [2.072, 3.03, 10.389], [10.077, 9.801, 9.058], [9.035, 0.422, 9.514], [0.735, 6.769, 11.189], [0.722, 7.511, 15.823], [7.638, 0.006, 8.819], [9.27, 6.202, 13.181], [6.067, 7.023, 15.869], [3.407, 5.007, 6.51], [8.854, 4.558, 8.438], [0.659, 5.149, 10.925], [5.357, 8.448, 5.948], [8.486, 5.01, 12.397], [4.016, 9.436, 6.29], [7.465, 9.972, 17.994], [8.147, 7.855, 5.799], [7.968, 3.675, 6.179], [6.979, 1.038, 6.472], [7.304, 10.127, 7.292], [4.955, 0.673, 15.206], [5.219, 5.812, 9.917], [5.113, 1.204, 13.657], [4.506, 4.257, 7.426], [0.11, 7.644, 7.411], [5.345, 5.358, 8.34], [8.332, 6.905, 14.23], [3.329, 9.028, 7.738], [9.567, 7.525, 5.031], [6.842, 2.643, 6.807], [7.83, 3.185, 10.724], [10.401, 10.635, 12.978], [3.525, 9.088, 11.46], [9.61, 1.372, 12.337], [4.518, 2.346, 11.006], [2.071, 9.355, 13.499], [6.591, 5.432, 10.662], [1.181, 3.734, 11.53], [2.031, 7.039, 12.13], [3.496, 10.562, 15.526], [10.233, 4.458, 23.953], [4.87, 4.046, 19.871], [3.887, 4.822, 14.896], [10.231, 11.149, 22.427], [4.981, 10.03, 22.14], [3.529, 5.6, 20.378], [2.75, 9.882, 17.242], [4.98, 7.308, 21.941], [4.982, 4.779, 22.131], [6.729, 4.459, 23.95], [4.697, 10.358, 18.084], [8.481, 10.034, 22.134], [3.814, 6.888, 18.919], [6.731, 5.897, 22.421], [10.234, 7.265, 23.892], [10.229, 2.015, 23.904], [0.305, 3.226, 19.372], [1.48, 10.029, 22.136], [8.356, 1.672, 18.78], [1.755, 6.895, 18.736], [1.48, 8.556, 23.524], [1.358, 8.608, 16.778], [4.791, 9.785, 19.996], [8.482, 4.784, 22.138], [1.509, 10.083, 18.936], [5.545, 8.035, 19.141], [10.184, 6.087, 20.292], [4.192, 6.764, 15.309], [4.989, 2.058, 21.943], [8.481, 7.311, 21.938], [3.228, 9.705, 23.954], [6.794, 5.474, 20.297], [3.32, 0.665, 20.398], [4.123, 7.68, 13.613], [6.754, 1.336, 17.48], [1.481, 3.31, 23.529], [8.323, 6.659, 19.56], [4.98, 8.558, 23.527], [1.755, 4.325, 16.777], [8.791, 5.011, 18.412], [10.233, 5.895, 22.421], [3.232, 7.262, 23.896], [1.486, 7.306, 21.938], [10.229, 9.706, 23.951], [3.231, 11.143, 22.426], [1.589, 4.665, 14.773], [6.73, 7.265, 23.895], [6.731, 9.707, 23.953], [8.482, 2.063, 21.943], [1.598, 1.636, 19.632], [1.483, 4.777, 22.134], [10.266, 6.444, 16.558], [3.232, 4.456, 23.951], [3.232, 5.895, 22.421], [8.48, 8.561, 23.523], [4.983, 3.311, 23.525], [3.234, 2.014, 23.896], [6.152, 8.59, 17.223], [1.477, 2.056, 21.946], [7.731, 7.404, 17.82], [3.198, 8.493, 20.093], [6.731, 11.149, 22.428], [8.552, 10.36, 19.67], [6.075, 10.153, 15.791], [3.235, 3.047, 19.267], [8.482, 3.311, 23.53], [3.946, 8.004, 17.01], [10.269, 11.248, 20.376], [6.736, 2.016, 23.903], [6.667, 10.62, 20.393], [0.006, 2.915, 15.202], [1.112, 8.307, 19.956], [9.552, 8.574, 19.654], [8.683, 2.702, 14.976], [6.265, 1.305, 11.792], [6.007, 2.852, 18.732], [3.669, 3.366, 17.104], [-0.012, 8.39, 14.643], [8.097, 6.065, 16.113], [2.618, 2.639, 14.97], [0.501, 5.143, 18.342], [2.004, 1.556, 17.391], [4.015, 4.875, 10.517], [8.139, 1.541, 16.099], [4.549, 5.142, 18.072], [8.449, 1.92, 13.346], [4.194, 3.234, 13.377], [2.024, 6.661, 15.229], [0.761, 10.737, 15.399], [1.307, 1.822, 15.774], [0.018, 5.398, 13.869], [8.74, 3.367, 19.874], [7.911, 4.168, 15.256]]}, "run_times": ["melt and quench of 2 cells with the learned potential PET-MAD, 64 runs (165 atoms): 2,014 to 6,081 s each on 4 vCPUs (AMD EPYC, Intel Xeon).", "r²SCAN relaxation, 128 runs (165 atoms): 111 to 1,196 s each on 16 vCPUs (AMD EPYC, Intel Xeon).", "HSE06 single point, 4 runs (165 atoms): 721 to 975 s each on 16 vCPUs (AMD EPYC, Intel Xeon)."]}